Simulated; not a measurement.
{"formula": "Na4SnTe4", "space_group": "P2_12_12_1", "property": "Mössbauer parameters", "of": {"nucleus": "119Sn"}, "method": {"name": "r²SCAN+rVV10", "program": "dft", "known_error": "In our tests its isomer shifts missed 27 measured ones by 0.12 mm/s on average, and its splittings were typically a quarter off, and too large for tin(II)."}, "notes": ["The parameters are for atoms at rest. Velocities are for the γ ray of 23.87 keV. The splitting has the sign of eQVzz, for the excited level's tabulated quadrupole moment Q of −132 mb (Stone, IAEA, INDC(NDS)-0833, 2021).", "The isomer shift is against CaSnO₃ or SnO₂, from the density at the nucleus by a straight line that is fitted to the measured shifts of 27 sites. How well it ranks similar crystals hasn't been tested.", "Spin–orbit coupling is left out, which can move the gradients at and beside Sn and Te. In our tests it moved some heavy elements' by next to nothing, and Bi's in Bi₂Se₃ by over half.", "Where the asymmetry is near 1, the signs and Vzz's axis say little.", "The remaining notes are on the crystal's structure and ground state.", "The gap in r²SCAN+rVV10 is typically 20 to 30% too narrow, by our tests."], "structure": {"cell": {"a": 8.535, "b": 8.765, "c": 15.194}, "sites": [["Na", "4a", 0.0179, 0.0374, 0.0839], ["Na", "4a", 0.1236, 0.6396, 0.87], ["Na", "4a", 0.1296, 0.7643, 0.6346], ["Na", "4a", 0.1688, 0.6286, 0.132], ["Sn", "4a", 0.2188, 0.9305, 0.3733], ["Te", "4a", 0.02, 0.3436, 0.2381], ["Te", "4a", 0.0165, 0.9578, 0.7905], ["Te", "4a", 0.1454, 0.161, 0.4908], ["Te", "4a", 0.1855, 0.3212, 0.968]], "relaxed_in": "r²SCAN+rVV10", "starting_structure": "a measured one from the Crystallography Open Database"}, "values": {"sites": {"Sn": {"isomer_shift_mm_per_s": 1.77, "quadrupole_splitting_mm_per_s": -0.21, "Vzz_1e21_V_per_m2": 2.26, "asymmetry": 0.93, "Vzz_axis": "at 79° to its shortest bond (to Te)"}}}, "ground_state": {"method": "r²SCAN+rVV10", "program": "dft", "energy_above_hull_meV_per_atom": 0, "magnetic_order": "none"}, "notes_on_the_results": {"notes": ["By Löwdin's projections, Sn's valence shell holds 1.35 s and 2.29 p electrons, of which the p orbital along the axis of Vzz holds 0.75 electrons, and the two across it 0.77 each on average. These counts move charge from anions to cations, so they compare only between sites with like neighbours, and to about 0.03 electron. In our tests an imbalance of under 0.2 electron followed the gradient poorly. In a few test crystals an s electron was worth about +3.6 mm/s of shift, and a p electron −0.4."]}, "run_times": {"this_property": ["r²SCAN+rVV10 single point with electric field gradients (36 atoms, 36 k-points): 49 s on 16 vCPUs (AMD EPYC).", "r²SCAN+rVV10 single point (36 atoms, 36 k-points): 60 s on 16 vCPUs (AMD EPYC).", "Together these used 29 vCPU-minutes."]}}